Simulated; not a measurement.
{"formula": "Ca2SiSe4", "space_group": "Ama2", "property": "Bader charges", "method": {"name": "r²SCAN+rVV10, with Bader's analysis of the density", "program": "our DFT code", "known_error": "In our tests on over 100 crystals, our DFT code's and VASP's mean charges of an element differed by 0.01 e in the median, and by about 0.3 e at most, in perchlorates, where our DFT code's match a calculation with all the electrons."}, "notes": ["A Bader charge is not an oxidation state: in a salt it's usually smaller, and in an alloy it also counts how the atoms share the space.", "Our own script averages the atoms' charges, and gives any maximum of the density on a bond between two like atoms of a non-metal or metalloid to those atoms.", "The remaining notes are on the crystal's structure and ground state.", "The gap in r²SCAN+rVV10 is typically 20 to 30% too narrow, by our tests."], "caution": "The crystal's structure or ground state is in some doubt; see the notes after the results.", "values": {"mean_charges_e": {"Ca": 1.52, "Si": 2.23, "Se": -1.32}, "mean_basin_volumes_Å3": {"Ca": 14.6, "Si": 7.9, "Se": 35.5}}, "structure": {"cell": {"a": 9.858, "b": 10.199, "c": 7.123}, "sites": [["Ca", "4a", 0, 0, 0], ["Ca", "4b", 0.25, 0.1943, 0.4416], ["Si", "4b", 0.25, 0.2704, 0.958], ["Se", "4b", 0.25, 0.0742, 0.802], ["Se", "4b", 0.25, 0.4324, 0.7368], ["Se", "8c", 0.0618, 0.2766, 0.1411]], "relaxed_in": "r²SCAN+rVV10", "starting_structure": "a calculated one from the Alexandria database"}, "ground_state": {"method": "r²SCAN+rVV10", "program": "our DFT code", "energy_above_hull_meV_per_atom": 26, "magnetic_order": "none"}, "notes_on_the_results": {"notes": ["The remaining notes are on the crystal's structure and ground state.", "Another structure of this formula, one from the Materials Project in space group Pnma, lies 17 meV per atom below the crystal."]}, "run_times": {"this_property": ["Our DFT code, r²SCAN+rVV10 single point with Bader charges (14 atoms, 108 k-points): 50 s on 4 vCPUs (AMD EPYC)."]}}